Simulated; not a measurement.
{"formula": "Y6ZnSe2S3", "space_group": "C2/m", "property": "optical response and colour of a metal", "method": {"name": "r²SCAN", "program": "dft", "known_error": "In our tests on 21 metals, its reflectance near 633 nm missed the measured one by 4 percentage points in the median, but by 19 to 28 in copper, TiN and AuAl₂, and in an earlier test by 38 in VN."}, "notes": ["The spectrum is that of independent particles, without local fields or spin–orbit coupling. The free electrons' damping isn't calculated, but taken as 0.1 eV. The transitions between bands are smeared by 0.1 eV, and their lifetimes, which would smooth peaks and dips, are left out.", "A reflectance is a flat surface's at normal incidence, and the colour is that of its mirror reflection in daylight. They and ε are means over polarisations. The film is free-standing and has that mean ε, and the sunlight is AM1.5G. The sphere is far smaller than the wavelength, and a value for a range is a mean over photon energy.", "The lowest plasmon is taken as the first energy at which ε₁ rises through zero with an ε₂ under 2, or under 5 if that zero is sharp. The strongest peak of energy loss can lie far higher. Over 8 eV ε₁ often grazes zero, so the plasmon can be many eV wide, and another zero could have counted. Its energy hasn't been tested against measurement."], "values": {"unscreened_plasma_energy_of_free_electrons_eV": 3.26, "least_unscreened_plasma_energy_over_polarisations_eV": 3.18, "polarisation_of_plasmon_and_onset": "none, as they are those of the mean ε", "lowest_plasmon_eV": 16.93, "interband_onset_eV": null, "reflectance_percent": {"450 nm": 33, "550 nm": 45, "633 nm": 46, "650 nm": 47}, "permittivity_at_633_nm": {"ε1": -1.9, "ε2": 9.5}, "interband_ε2": {"0.5 eV": 25, "0.75 eV": 24, "1 eV": 25, "1.25 eV": 20, "1.5 eV": 15, "2 eV": 9.3, "3 eV": 4.4, "5 eV": 4.4}, "plasmonic_quality_−ε1/ε2_at_633_nm": 0.2, "colour_CIELAB": {"L*": 72, "a*": -2, "b*": 13, "C*": 13}, "sunlight_absorbed_by_an_opaque_piece_percent": 51, "daylight_through_a_10_nm_film_percent": 47, "width_of_hyperbolic_range_eV": 0.0, "absorption_of_a_small_sphere_in_water_um2_per_um3": {"400 to 700 nm": 33, "700 to 1350 nm": 8.8}, "mean_interband_ε2_from_800_to_2500_nm": 22}, "structure": {"cell": {"a": 6.967, "b": 12.057, "c": 6.912, "beta": 109.64}, "sites": [["Y", "4i", 0.2379, 0, 0.7434], ["Y", "8j", 0.2467, 0.1618, 0.2551], ["Zn", "2a", 0, 0, 0], ["Se", "4g", 0, 0.3342, 0], ["S", "2d", 0, 0.5, 0.5], ["S", "4h", 0, 0.1714, 0.5]], "relaxed_in": "r²SCAN", "starting_structure": "a calculated one from the Alexandria database"}, "ground_state": {"method": "r²SCAN", "program": "dft", "energy_above_hull_meV_per_atom": 10, "magnetic_order": "none"}, "notes_on_the_results": {"notes": ["The free electrons' plasma energy is 3.26 eV (3.3 at 54° from c, 3.2 at 34° from a and 3.2 along b). The mean ε₁ first rises through zero at 0.77 eV, but with an ε₂ of 26 that is too damped to count as a plasmon. The lowest zero that is sharp, or has little loss, is the plasmon at 16.93 eV.", "The mean ε₂ of the transitions between bands is already over 1 at 0.3 eV, the lowest energy that is looked at, so no onset is given. A clear window, in which it stays under 1 just above the plasmon, is looked for only where the plasmon lies under 5 eV.", "At 633 nm, depending on the polarisation, the reflectance runs from 44 to 47%, a contrast of 3 points.", "Between 0.5 and 5 eV, a small sphere of it in water absorbs with its most prominent peak at 3.00 eV, where its cross-section for each volume is 43 μm² per μm³ and ε is −0.04 + 4.3i for the polarisation that absorbs most. The sphere's plasmon needs ε₁ near −3.5 and a small ε₂.", "From 0.67 eV to 1.12 eV, ε₁ is negative for one polarisation and positive for another, and that is the widest of several such stretches. But to count as hyperbolic it has to be larger in size than ε₂ in both, and no such range is 0.05 eV wide. Within that stretch it comes nearest at 0.80 eV, where ε is −4.9 + 23i at 52° from a and 4.6 + 26i at 33° from c."]}, "run_times": {"this_property": ["r²SCAN single point with independent-particle optics (12 atoms, 240 k-points, 120-point k-mesh for the optics, 173 bands, k·p interpolation between the k-points): 69 s on 16 vCPUs (AMD EPYC)."]}}